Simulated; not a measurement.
{"subject": "A step of wet etching: the Si–O bond of Si(OSi(OH)₃)₂F–OSi(OH)₃, attacked in water by H₃PO₄, with 3 further water molecules", "context": "The cluster is a free molecule that stands for one site of SiO₂, with no lattice to hold it. The etchant is met in hot phosphoric acid. Clusters and etchants are crossed systematically, so this needn't be a workable etch, and one step's rate isn't a film's etch rate.", "cluster_smiles": "O[Si](O)(O)O[Si:1](F)(O[Si](O)(O)O)[O:2][Si](O)(O)O", "etchant_smiles": "[OH:3]P(O)(O)=O", "numbered_atoms": "1 is the centre, 2 leaves it, and 3 or an atom like it attacks. Protons on N, O, S and halogens are free to move, so the names are of the starting forms.", "total_charge": 0, "method": {"search": "A learned potential (OrbMol-v2), with a correction for the solvent that we fitted to DFT, searched at random for the complexes, intermediates and saddles, with protons passing directly or by way of the other molecules. It kept only paths on which the named etchant breaks the named bond, though a water may bind the centre too, and which leave the cluster's other bonds whole. So an attack by another of the molecules, on another bond or on a capping group may be faster. Most of that search ran on a quicker network that we taught to copy the potential, which then refined the lowest. All structures are closed shells, so no path by way of radicals, or of the solid's own electrons and holes, was searched.", "structures_and_vibrations": "B3LYP-D4 in PySCF, in a C-PCM continuum of water with SMD's radii (but at least 2 Å for metals), then converged the lowest candidates, followed each saddle downhill to both its ends by relaxations in short steps, and gave the vibrations, by differences of its forces. Its basis is def2-SVP on H to F, and def2-TZVP on heavier atoms without the main groups' f functions, with diffuse functions on N, chalcogens and halogens. Every structure, vibration and energy here is from DFT or beyond. ", "energies": "Final energies are single points by PySCF, in the def2-TZVPD basis with density fitting, in SMD's continuum of water at 25 °C, with SMD18's radii for Br and I and at least 2 Å for each metal. Elements past Kr have def2's scalar-relativistic core potentials, and there is no other relativity, no spin–orbit coupling and no counterpoise correction. The second continuum is C-PCM, with 1.2 times the van der Waals radii (1.32 Å for H, and at least 2.4 Å for metals) and no surface tensions. The values in a vacuum are on the same structures. There most ions with two or more negative charges don't bind their last electrons, which only the basis holds in. CCSD(T) is a composite estimate of its basis limit in a vacuum, with ωB97M-V's solvation energy added: Hartree–Fock in quadruple zeta, MP2's correlation extrapolated from triple and quadruple zeta (both by PySCF), and Psi4's DLPNO-CCSD(T) less its local MP2 in triple zeta, with its normal cut-offs, but for a tight one on pairs and looser ones on triples. The bases are jun-cc-pV(n+d)Z for H, B to F and Al to Cl, cc-pwCVnZ for the d block, and aug-cc-pwCVnZ less its highest diffuse shell for the heavier p block, with core potentials from Cu on. The d block's outer cores and the heavier p block's d shells are correlated, and other cores are frozen. On 14 small reactions of ours, the local approximation was 0.014 eV (0.6% of their mean size) from canonical CCSD(T) on average, and at most 0.04 eV (3%), and bound every complex a little too weakly.", "charges_and_bond_orders": "Charges, Wiberg's bond orders (both in intrinsic atomic orbitals) and frontier levels are ωB97M-V's in SMD. Atoms are numbered by their lines in that point's own structure, and angles are in degrees.", "free_energies": "A free energy adds to each method's energy the zero-point and thermal terms of a rigid rotor and harmonic oscillator, with Grimme's free-rotor entropy for soft modes, at 1 mol/L. Each state is the lowest arrangement that was found for it, with no symmetry number or entropy of conformers, so values are for one bond. Changes of conformer and of hydrogen bonds, the moves of protons away from an intermediate's centre or within the reactants' and products' complexes, and a metal's uptake of water are all taken to be fast.", "barriers_and_rates": "The barrier is the largest rise in free energy along the path, from the separate reactants, their complex, or any intermediate that is reached before that rise's top. B3LYP-D4, with estimated thermal terms, judges which minima off the path are so reached. But where such a minimum seemed deep enough to raise the barrier, and its way in lay within about 30 kJ/mol of that top, ωB97M-V at 25 °C settles it for all methods. Every method's barrier is along the path that is lowest by ωB97M-V, which needn't be its own lowest. Rates are Eyring's, with no tunnelling or recrossing. The continuum is that of pure water at 25 °C at every temperature, which is a rough stand-in for a hot or concentrated bath, and its own entropy is counted in the energy. Bringing molecules together costs a gas's entropy here, so a barrier from the separate reactants probably grows too fast with temperature, by roughly 15 kJ/mol in 100 K, and these rates give no reliable activation energy."}, "known_errors": "These calculations missed their check against measurements, in every method. On 31 measured rates of molecules in water, ωB97M-V's barriers are 13 kJ/mol (17%) off on average, which is over a hundredfold in rate. It orders 49 of 53 clearly different pairs of molecules' rates rightly, but its differences are about as far off as the measured ones are large. Against 19 etch rates of Si, Ge and their compounds, each taken as one site's barrier, it's 27 kJ/mol (30%) off, and orders only 16 of 21 clear pairs rightly, so it doesn't predict selectivities. Its 22 activation energies are 30 kJ/mol (51%) too low on average. No molecule tested an oxidation, fluoride's attack on Si, or any bond of Si or Ge but Si–O, and nothing tested HfO₂, ZrO₂, a low-k film or any III–V compound but AlN. For Si–O bonds, ωB97M-V's barriers are 13 kJ/mol (19%) too high on average for four methylsiloxanes with H₃O⁺ and OH⁻, but 30 (30%) too low against six etch rates of silica. In our own tests, three new searches in place of the one, with an earlier and less thorough way of following them up, moved 102 barriers by 4 kJ/mol (6%) on average, 13 of them by over 10, and by at most 26. Converging and vibrating the structures again in a triple-zeta basis on every atom moved 21 smaller cases' barriers by 1.2 kJ/mol (1.4%) on average, and by at most 4. The forces leave out the grid's response. Adding it, on a finer grid, moved 34 structures' free energies by 0.3 kJ/mol on average (0.4% of a typical barrier), and by at most 3.", "separate_reactants": {"about": "The zero of every level is the cluster alone at 1 mol/L, and the etchant together with its waters at 1 mol/L, each in the continuum.", "cluster": {"centre": "Si6", "centre's_charge": 2.04, "centre's_neighbours": [{"atoms": "Si6–O13", "group": "O(Si), which leaves", "length_ang": 1.612, "bond_order": 0.74, "charge": -1.02, "hydrogen_bonds_accepted": 0}, {"atoms": "Si6–O5", "group": "O(Si)", "length_ang": 1.611, "bond_order": 0.74, "charge": -1.02, "hydrogen_bonds_accepted": 0, "angle_from_the_leaving_atom": 111}, {"atoms": "Si6–F7", "group": "F", "length_ang": 1.593, "bond_order": 0.65, "charge": -0.57, "hydrogen_bonds_accepted": 0, "angle_from_the_leaving_atom": 108}, {"atoms": "Si6–O8", "group": "O(Si)", "length_ang": 1.611, "bond_order": 0.74, "charge": -1.02, "hydrogen_bonds_accepted": 0, "angle_from_the_leaving_atom": 111}], "highest_filled_eV": -11.605, "lowest_empty_eV": 0.393}, "etchant_with_its_waters": {"molecules": "H₃PO₄ + 3 H₂O", "highest_filled_eV": -11.023, "imaginary_modes_counted_as_real_per_cm": ["14i"]}}, "mechanism": "associative: the centre takes a new group, and the bond breaks afterwards", "lowest_path_found": [{"point": "the reactants' complex", "molecules": "Si₄H₉O₁₂F + H₃PO₄ + 3 H₂O", "free_energy_at_25_C_kJ_per_mol": {"ωB97M-V": 0.1, "PBE0-D3(BJ)": -13.6, "r²SCAN-D4": -14.2, "LC-ωPBE-D3(BJ)": -2.3, "ωB97M-V in C-PCM": -1.0}, "energy_without_thermal_terms_by_ωB97M-V_kJ_per_mol": -74.0, "centre": "Si6", "centre's_charge": 2.04, "centre's_neighbours": [{"atoms": "Si6–O13", "group": "O(Si), which leaves", "length_ang": 1.607, "bond_order": 0.74, "charge": -1.02, "hydrogen_bonds_accepted": 0}, {"atoms": "Si6–O5", "group": "O(Si)", "length_ang": 1.608, "bond_order": 0.74, "charge": -1.02, "hydrogen_bonds_accepted": 0, "angle_from_the_leaving_atom": 112}, {"atoms": "Si6–F7", "group": "F", "length_ang": 1.601, "bond_order": 0.64, "charge": -0.58, "hydrogen_bonds_accepted": 0, "angle_from_the_leaving_atom": 107}, {"atoms": "Si6–O8", "group": "O(Si)", "length_ang": 1.604, "bond_order": 0.75, "charge": -1.02, "hydrogen_bonds_accepted": 0, "angle_from_the_leaving_atom": 112}], "imaginary_modes_counted_as_real_per_cm": ["53i"]}, {"point": "saddle 1", "what": "Between the two ends of its descents, Si6–O22 forms.", "unstable_mode_per_cm": "76i", "that_mode_mostly_changes": ["Si6–O22"], "free_energy_at_25_C_kJ_per_mol": {"ωB97M-V": 46.0, "PBE0-D3(BJ)": 42.3, "r²SCAN-D4": 37.3, "LC-ωPBE-D3(BJ)": 43.8, "ωB97M-V in C-PCM": 47.5}, "energy_without_thermal_terms_by_ωB97M-V_kJ_per_mol": -34.9, "centre": "Si6", "centre's_charge": 1.98, "centre's_neighbours": [{"atoms": "Si6–O13", "group": "O(Si), which leaves", "length_ang": 1.624, "bond_order": 0.73, "charge": -1.01, "hydrogen_bonds_accepted": 0}, {"atoms": "Si6–O5", "group": "O(Si)", "length_ang": 1.622, "bond_order": 0.71, "charge": -1.01, "hydrogen_bonds_accepted": 0, "angle_from_the_leaving_atom": 117}, {"atoms": "Si6–F7", "group": "F", "length_ang": 1.64, "bond_order": 0.57, "charge": -0.61, "hydrogen_bonds_accepted": 0, "angle_from_the_leaving_atom": 98}, {"atoms": "Si6–O8", "group": "O(Si)", "length_ang": 1.629, "bond_order": 0.71, "charge": -1.01, "hydrogen_bonds_accepted": 0, "angle_from_the_leaving_atom": 119}, {"atoms": "Si6–O22", "group": "O(P)", "length_ang": 2.285, "bond_order": 0.19, "charge": -1.01, "hydrogen_bonds_accepted": 0, "angle_from_the_leaving_atom": 80}]}, {"point": "intermediate 1", "what": "an adduct", "molecules": "Si₄H₁₁PO₁₆F⁻ + H₃O⁺ + 2 H₂O", "free_energy_at_25_C_kJ_per_mol": {"ωB97M-V": 43.4, "PBE0-D3(BJ)": 38.3, "r²SCAN-D4": 34.6, "LC-ωPBE-D3(BJ)": 37.9, "ωB97M-V in C-PCM": 45.9}, "energy_without_thermal_terms_by_ωB97M-V_kJ_per_mol": -39.9, "centre": "Si6", "centre's_charge": 1.95, "centre's_neighbours": [{"atoms": "Si6–O13", "group": "O(Si), which leaves", "length_ang": 1.653, "bond_order": 0.69, "charge": -1.02, "hydrogen_bonds_accepted": 0}, {"atoms": "Si6–O5", "group": "O(Si)", "length_ang": 1.646, "bond_order": 0.68, "charge": -1.01, "hydrogen_bonds_accepted": 0, "angle_from_the_leaving_atom": 120}, {"atoms": "Si6–F7", "group": "F", "length_ang": 1.684, "bond_order": 0.52, "charge": -0.64, "hydrogen_bonds_accepted": 0, "angle_from_the_leaving_atom": 92}, {"atoms": "Si6–O8", "group": "O(Si)", "length_ang": 1.657, "bond_order": 0.67, "charge": -1.02, "hydrogen_bonds_accepted": 0, "angle_from_the_leaving_atom": 119}, {"atoms": "Si6–O22", "group": "O(P)", "length_ang": 1.909, "bond_order": 0.39, "charge": -0.98, "hydrogen_bonds_accepted": 0, "angle_from_the_leaving_atom": 87}]}, {"point": "saddle 2", "what": "Between the two ends of its descents, Si6–O13 breaks and H36 moves from O20 to O13.", "unstable_mode_per_cm": "691i", "that_mode_mostly_changes": ["O13–H36", "O20–H36"], "free_energy_at_25_C_kJ_per_mol": {"ωB97M-V": 72.8, "PBE0-D3(BJ)": 63.4, "r²SCAN-D4": 56.0, "LC-ωPBE-D3(BJ)": 66.2, "ωB97M-V in C-PCM": 81.5}, "energy_without_thermal_terms_by_ωB97M-V_kJ_per_mol": -6.5, "centre": "Si6", "centre's_charge": 1.95, "centre's_neighbours": [{"atoms": "Si6–O13", "group": "O(Si), which leaves", "length_ang": 1.934, "bond_order": 0.38, "charge": -0.93, "hydrogen_bonds_accepted": 1}, {"atoms": "Si6–O5", "group": "O(Si)", "length_ang": 1.645, "bond_order": 0.7, "charge": -1.01, "hydrogen_bonds_accepted": 0, "angle_from_the_leaving_atom": 88}, {"atoms": "Si6–F7", "group": "F", "length_ang": 1.675, "bond_order": 0.54, "charge": -0.63, "hydrogen_bonds_accepted": 0, "angle_from_the_leaving_atom": 179}, {"atoms": "Si6–O8", "group": "O(Si)", "length_ang": 1.651, "bond_order": 0.69, "charge": -1.01, "hydrogen_bonds_accepted": 0, "angle_from_the_leaving_atom": 87}, {"atoms": "Si6–O18", "group": "O(P)", "length_ang": 1.674, "bond_order": 0.63, "charge": -0.97, "hydrogen_bonds_accepted": 0, "angle_from_the_leaving_atom": 88}], "other_changing_bonds": [{"atoms": "O13–H36", "length_ang": 1.22, "bond_order": 0.39}, {"atoms": "O20–H36", "length_ang": 1.189, "bond_order": 0.43}]}, {"point": "the products' complex", "molecules": "Si₃H₇PO₁₂F⁻ + SiH₄O₄ + H₃O⁺ + 2 H₂O", "free_energy_at_25_C_kJ_per_mol": {"ωB97M-V": 26.1, "PBE0-D3(BJ)": 12.9, "r²SCAN-D4": 10.5, "LC-ωPBE-D3(BJ)": 21.5, "ωB97M-V in C-PCM": 26.9}, "energy_without_thermal_terms_by_ωB97M-V_kJ_per_mol": -54.9, "centre": "Si6", "centre's_charge": 2.04, "centre's_neighbours": [{"atoms": "Si6–O13", "group": "OH(Si), which leaves", "length_ang": 4.427, "bond_order": 0, "charge": -0.9, "hydrogen_bonds_accepted": 1}, {"atoms": "Si6–O5", "group": "O(Si)", "length_ang": 1.598, "bond_order": 0.75, "charge": -1.01, "hydrogen_bonds_accepted": 0}, {"atoms": "Si6–F7", "group": "F", "length_ang": 1.593, "bond_order": 0.65, "charge": -0.57, "hydrogen_bonds_accepted": 0}, {"atoms": "Si6–O8", "group": "O(Si)", "length_ang": 1.605, "bond_order": 0.74, "charge": -1.01, "hydrogen_bonds_accepted": 0}, {"atoms": "Si6–O18", "group": "O(P)", "length_ang": 1.625, "bond_order": 0.71, "charge": -0.98, "hydrogen_bonds_accepted": 0}]}], "barrier": {"at_25_C_kJ_per_mol": {"ωB97M-V": 72.8, "PBE0-D3(BJ)": 77.0, "r²SCAN-D4": 70.1, "LC-ωPBE-D3(BJ)": 68.6, "ωB97M-V in C-PCM": 82.5}, "range_over_the_methods_kJ_per_mol": 13.9, "that_range_as_percent_of_ωB97M-V's_barrier": 19, "by_ωB97M-V_it_runs": "from the separate reactants to saddle 2", "its_parts_by_ωB97M-V_kJ_per_mol": {"energy_in_a_vacuum": -90.6, "the_continuum": 84.1, "zero_point_energy": 8.8, "thermal_enthalpy": -8.8, "minus_T_times_entropy": 79.3}, "the_same_rise_by_the_structures'_B3LYP-D4_kJ_per_mol": 47.8}, "rates": [{"celsius": 25, "barrier_by_ωB97M-V_kJ_per_mol": 72.8, "log10_of_the_rate_per_second_with_1_mol_per_L_of_etchant": {"ωB97M-V": 0.0, "PBE0-D3(BJ)": -0.7, "r²SCAN-D4": 0.5, "LC-ωPBE-D3(BJ)": 0.8, "ωB97M-V in C-PCM": -1.7}, "log10_of_the_dilute_rate_constant_from_the_separate_reactants_by_ωB97M-V_L_per_mol_s": 0.0}, {"celsius": 80, "barrier_by_ωB97M-V_kJ_per_mol": 86.9, "log10_of_the_rate_per_second_with_1_mol_per_L_of_etchant": {"ωB97M-V": 0.0, "PBE0-D3(BJ)": 1.3, "r²SCAN-D4": 2.3, "LC-ωPBE-D3(BJ)": 1.0, "ωB97M-V in C-PCM": -1.3}}, {"celsius": 160, "barrier_by_ωB97M-V_kJ_per_mol": 107.5, "log10_of_the_rate_per_second_with_1_mol_per_L_of_etchant": {"ωB97M-V": 0.0, "PBE0-D3(BJ)": 1.1, "r²SCAN-D4": 2.0, "LC-ωPBE-D3(BJ)": 0.8, "ωB97M-V in C-PCM": -1.0}}], "net_reaction": {"about": "That bond's reaction with the neutral reagent, between separate molecules in the continuum with no explicit water, each at 1 mol/L but for water, which is pure. Against eight measured equilibria, ωB97M-V's net reactions are 28 kJ/mol (109%) too favourable for the four in which HF replaces a borate's OH, and 6 (47%) off on average for the rest.", "smiles": "O=P(O)(O)O + O[Si](O)(O)O[Si](F)(O[Si](O)(O)O)O[Si](O)(O)O >> O=P(O)(O)O[Si](F)(O[Si](O)(O)O)O[Si](O)(O)O + O[Si](O)(O)O", "free_energy_at_25_C_kJ_per_mol": {"ωB97M-V": 3.3, "PBE0-D3(BJ)": 1.5, "r²SCAN-D4": 2.3, "LC-ωPBE-D3(BJ)": 1.6, "CCSD(T)": 3.5, "ωB97M-V in C-PCM": 3.2}, "energy_without_thermal_terms_by_ωB97M-V_kJ_per_mol": 8.2}, "starts_in_the_search": 10492, "series": ["SiF–OSi(OH)₃, with F or OSi(OH)₃ on the centre, in which what changes is the number of OSi(OH)₃ groups on the centre", "Si(OSi(OH)₃)₂F–OSi(OH)₃ with each etchant"], "structures_ang": {"the separate cluster": ["O 1.447 1.631 1.562", "Si 2.224 1.327 0.147", "O 2.985 -0.105 0.112", "O 3.304 2.518 -0.088", "O 1.029 1.376 -0.967", "Si -0.309 0.701 -1.556", "F -0.598 1.353 -2.981", "O -1.577 1.007 -0.609", "Si -2.195 1.024 0.904", "O -2.295 -0.567 1.300", "O -3.701 1.633 0.920", "O -1.255 1.888 1.903", "O -0.114 -0.884 -1.768", "Si -0.033 -2.355 -1.057", "O -1.381 -2.660 -0.209", "O 0.190 -3.532 -2.154", "O 1.323 -2.264 -0.135", "H 1.941 1.616 2.397", "H 2.442 -0.926 0.035", "H 3.981 2.428 -0.775", "H -2.549 -0.827 2.199", "H -3.829 2.592 0.853", "H -0.273 1.814 1.831", "H -1.755 -1.947 0.363", "H -0.559 -3.847 -2.684", "H 1.557 -2.996 0.456"], "the reactants' complex": ["O 0.175 3.634 -2.780", "Si 0.594 2.254 -2.020", "O 1.975 1.685 -2.632", "O -0.559 1.091 -2.171", "O 0.741 2.659 -0.449", "Si 0.259 2.750 1.082", "F 0.487 4.256 1.573", "O 1.134 1.794 2.028", "Si 2.297 0.660 2.226", "O 1.634 -0.828 2.095", "O 3.514 0.876 1.174", "O 2.811 0.903 3.753", "O -1.313 2.452 1.231", "Si -2.632 1.499 1.058", "O -2.500 0.666 -0.348", "O -3.950 2.435 0.888", "O -2.792 0.519 2.340", "O -0.234 -1.491 -2.310", "P -0.009 -2.208 -0.939", "O -1.234 -1.768 -0.049", "O 1.306 -1.926 -0.291", "O -0.133 -3.728 -1.253", "O -2.343 -4.554 -2.297", "O 3.173 -0.254 -1.254", "O -0.954 -1.478 2.494", "H 0.012 3.624 -3.735", "H 2.437 0.932 -2.171", "H -1.356 1.104 -1.582", "H 1.548 -1.248 1.193", "H 3.456 0.477 0.266", "H 3.516 0.338 4.104", "H -2.163 -0.259 -0.293", "H -4.103 3.166 1.506", "H -2.115 -0.185 2.499", "H -0.311 -0.484 -2.281", "H -1.107 -1.769 0.965", "H -2.495 -4.154 -3.169", "H -3.106 -4.279 -1.762", "H -1.014 -4.039 -1.668", "H 2.515 -0.955 -1.009", "H 3.923 -0.712 -1.663", "H 0.002 -1.225 2.555", "H -1.086 -2.229 3.093"], "saddle 1": ["O -2.455 2.655 2.021", "Si -1.880 1.153 1.784", "O -2.836 0.542 0.612", "O -1.945 0.216 3.146", "O -0.316 1.100 1.397", "Si 0.923 1.452 0.411", "F 1.450 2.818 1.151", "O 0.580 2.101 -1.043", "Si 0.278 1.789 -2.608", "O 0.209 3.215 -3.408", "O -1.134 1.040 -2.919", "O 1.510 0.849 -3.154", "O 2.272 0.563 0.580", "Si 3.091 -0.711 -0.036", "O 2.452 -2.161 0.386", "O 4.587 -0.705 0.635", "O 3.233 -0.633 -1.650", "O -1.244 -1.566 -2.375", "P -0.587 -1.631 -0.932", "O -1.704 -1.851 0.085", "O 0.309 -2.942 -0.996", "O 0.275 -0.433 -0.705", "O 1.407 -2.369 2.874", "O -1.179 -2.268 2.484", "O -3.265 1.952 -1.714", "H -2.017 3.245 2.652", "H -2.580 -0.377 0.329", "H -2.764 0.211 3.667", "H 0.912 3.867 -3.266", "H -1.982 1.409 -2.515", "H 1.629 0.722 -4.108", "H 2.133 -2.272 1.318", "H 5.129 0.092 0.538", "H 2.555 -0.155 -2.185", "H -1.252 -0.621 -2.705", "H -1.368 -2.162 1.442", "H 1.175 -2.785 -0.522", "H 1.691 -3.154 3.372", "H 1.678 -1.609 3.418", "H -0.179 -2.335 2.629", "H -1.467 -1.401 2.889", "H -4.108 1.694 -2.117", "H -3.214 1.454 -0.864"], "intermediate 1": ["O -2.468 2.628 2.035", "Si -1.969 1.098 1.796", "O -2.981 0.543 0.635", "O -2.067 0.174 3.167", "O -0.428 0.937 1.381", "Si 0.805 1.212 0.325", "F 1.296 2.596 1.148", "O 0.545 2.065 -1.071", "Si 0.297 1.810 -2.650", "O 0.261 3.241 -3.440", "O -1.123 1.073 -2.988", "O 1.521 0.846 -3.178", "O 2.268 0.480 0.558", "Si 3.135 -0.751 -0.059", "O 2.501 -2.212 0.357", "O 4.633 -0.736 0.603", "O 3.254 -0.679 -1.678", "O -1.239 -1.453 -2.313", "P -0.587 -1.564 -0.885", "O -1.671 -1.797 0.146", "O 0.341 -2.835 -0.995", "O 0.283 -0.346 -0.647", "O 1.464 -2.306 2.870", "O -1.127 -2.240 2.557", "O -3.225 1.976 -1.727", "H -2.008 3.186 2.680", "H -2.730 -0.366 0.335", "H -2.896 0.167 3.672", "H 0.976 3.878 -3.292", "H -1.960 1.440 -2.559", "H 1.652 0.714 -4.129", "H 2.188 -2.307 1.293", "H 5.175 0.060 0.498", "H 2.589 -0.176 -2.204", "H -1.234 -0.510 -2.667", "H -1.319 -2.134 1.531", "H 1.210 -2.713 -0.503", "H 1.750 -3.064 3.407", "H 1.759 -1.520 3.362", "H -0.121 -2.271 2.691", "H -1.461 -1.388 2.965", "H -4.076 1.772 -2.145", "H -3.220 1.473 -0.880"], "saddle 2": ["O 3.258 1.716 -3.113", "Si 1.912 1.747 -2.196", "O 0.802 0.957 -3.098", "O 1.419 3.266 -1.810", "O 2.162 1.045 -0.757", "Si 1.583 -0.167 0.193", "F 3.077 -0.919 0.283", "O 1.442 -0.098 1.836", "Si 0.702 -0.910 3.029", "O 0.729 -2.536 2.740", "O -0.888 -0.570 3.117", "O 1.408 -0.536 4.450", "O -0.161 0.665 0.101", "Si -0.736 2.102 0.638", "O -1.944 2.572 -0.345", "O -1.326 1.866 2.155", "O 0.442 3.219 0.773", "O 0.928 -1.488 -0.601", "P -0.290 -1.932 -1.486", "O -1.434 -0.950 -1.124", "O 0.150 -1.700 -2.983", "O -0.599 -3.374 -1.280", "O -1.080 -3.803 1.224", "O -1.814 1.316 -2.745", "O -2.658 -1.848 1.368", "H 4.105 1.987 -2.727", "H -0.161 1.206 -3.022", "H 1.238 3.920 -2.502", "H 1.558 -3.023 2.869", "H -1.133 0.364 2.886", "H 2.367 -0.398 4.491", "H -1.969 2.214 -1.266", "H -1.553 2.618 2.723", "H 0.864 3.476 -0.076", "H -2.451 -1.449 0.498", "H -0.919 -0.080 -0.498", "H 0.456 -0.769 -3.160", "H -0.318 -3.433 1.760", "H -0.822 -3.743 0.237", "H -1.973 0.405 -2.423", "H -2.419 1.459 -3.489", "H -2.127 -1.327 2.013", "H -1.823 -3.065 1.318"], "the products' complex": ["O -1.882 -1.230 2.757", "Si -1.121 -0.057 1.911", "O -1.082 1.316 2.773", "O -1.838 0.197 0.461", "O 0.379 -0.641 1.670", "Si 1.651 -1.180 0.869", "F 2.335 -2.336 1.725", "O 2.744 -0.026 0.646", "Si 3.410 1.173 -0.233", "O 3.031 2.524 0.619", "O 2.778 1.213 -1.738", "O 5.001 0.943 -0.442", "O 0.311 2.243 -1.599", "Si -0.367 3.194 -0.449", "O -1.966 2.906 -0.292", "O 0.318 2.934 1.020", "O -0.118 4.754 -0.849", "O 1.227 -1.866 -0.542", "P 0.472 -1.474 -1.907", "O -0.405 -0.279 -1.620", "O 1.648 -1.073 -2.891", "O -0.197 -2.705 -2.425", "O -2.103 -3.477 -0.857", "O -3.756 -1.526 -0.616", "O -1.123 -3.667 1.513", "H -2.816 -1.138 3.001", "H -0.606 2.052 2.320", "H -1.318 -0.065 -0.365", "H 3.420 3.374 0.358", "H 1.932 1.729 -1.809", "H 5.573 0.770 0.322", "H -2.197 1.992 -0.021", "H 1.295 2.816 1.042", "H -0.341 5.054 -1.743", "H -1.396 -4.473 1.978", "H 0.005 1.291 -1.662", "H 2.147 -0.269 -2.600", "H -1.697 -3.579 0.080", "H -1.360 -3.195 -1.501", "H -4.503 -1.750 -0.039", "H -3.242 -0.843 -0.131", "H -1.457 -2.921 2.057", "H -2.784 -2.709 -0.791"]}, "run_times": ["search by a learned potential (OrbMol-v2) plus a model of solvation (43 atoms): 1,374 s on 32 vCPUs (AMD EPYC).", "convergence of saddles, with the descents to their ends, by B3LYP-D4 in C-PCM water, in PySCF, 2 runs (43 atoms): 2,103 to 2,407 s each on 32 vCPUs (AMD EPYC).", "relaxation of the lowest candidates by B3LYP-D4 in C-PCM water, in PySCF, 3 runs (43 atoms): 2,467 to 2,885 s each on 32 vCPUs (AMD EPYC).", "vibrations by B3LYP-D4 in C-PCM water, in PySCF, 17 runs (25 to 43 atoms): 688 to 2,478 s each on 32 vCPUs (AMD EPYC, Intel Xeon).", "search by a learned potential (OrbMol-v2) plus a model of solvation, 3 runs (17 to 26 atoms): 428 to 701 s each on 16 vCPUs (AMD EPYC, Intel Xeon).", "relaxation of the lowest candidates by B3LYP-D4 in C-PCM water, in PySCF, 2 runs (25 to 26 atoms): 613 to 1,121 s each on 16 vCPUs (AMD EPYC, Intel Xeon).", "relaxation of the lowest candidates by B3LYP-D4 in C-PCM water, in PySCF, 3 runs (8 to 17 atoms): 57 to 276 s each on 4 vCPUs (AMD EPYC).", "vibrations by B3LYP-D4 in C-PCM water, in PySCF (17 atoms): 212 s on 16 vCPUs (AMD EPYC).", "search by a learned potential (OrbMol-v2) plus a model of solvation, 2 runs (8 to 9 atoms): 161 to 208 s each on 4 vCPUs (AMD EPYC).", "vibrations by B3LYP-D4 in C-PCM water, in PySCF, 2 runs (8 to 9 atoms): 62 to 79 s each on 4 vCPUs (AMD EPYC).", "def2-TZVPD single points in PySCF, in four functionals in SMD water, and in ωB97M-V also in C-PCM and a vacuum, 5 runs (43 atoms): 933 to 1,367 s each on 32 vCPUs (AMD EPYC, Intel Xeon).", "def2-TZVPD single points in PySCF, in four functionals in SMD water, and in ωB97M-V also in C-PCM and a vacuum, 2 runs (25 to 26 atoms): 828 to 890 s each on 8 vCPUs (AMD EPYC, Intel Xeon).", "def2-TZVPD single points in PySCF, in four functionals in SMD water, and in ωB97M-V also in C-PCM and a vacuum, 3 runs (8 to 17 atoms): 118 to 200 s each on 4 vCPUs (AMD EPYC, Intel Xeon)."]}